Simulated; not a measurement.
{"formula": "CuC12N4H8Br2", "space_group": "P-1", "property": "magnetic ground state among collinear orders", "method": {"name": "r²SCAN+rVV10", "program": "dft", "known_error": "On insulators without a U in our tests, it told rightly whether a magnet has a net moment or is an antiferromagnet in 124 of 135, missed measured ordered moments by 0.4 μB on average, and gave an order to 9 of 22 that really have none. Its competing phases and elements may have used any of our builds. Put on one zero, their energies agreed within 0.13 meV per atom in nine of ten, but about one magnetic run in fifty ended in another state."}, "notes": ["The moments are spins alone, and a site's is that within a sphere whose radius is about 0.4 of its atom's shortest bond.", "A label such as N1 counts that element's sites, in the structure's order.", "Without a U, the gap in r²SCAN+rVV10 of a compound with moments on an open d shell can be several times too narrow."], "caution": "Some of these results are doubtful; see the notes after them.", "values": {"magnetic_order": "ferromagnetic", "kind_of_order_is_decided_in_this_method": false, "net_moment_μB_per_formula_unit": 1.0, "magnetisation_T": 0.037, "site_moments_μB": {"Cu": 0.57, "N1": 0.05, "Br": 0.09}, "list_of_orders": [{"order": "spins opposed in all of the Cu–Cu pairs at 7.00 Å, none at 7.04 Å and none at 7.91 Å", "energy_meV_per_magnetic_atom": -0.1}, {"order": "spins opposed in all of the Cu–Cu pairs at 7.00 Å, all at 7.04 Å and none at 7.91 Å", "energy_meV_per_magnetic_atom": -0.1}, {"order": "spins opposed in all of the Cu–Cu pairs at 7.00 Å, all at 7.04 Å and all at 7.91 Å", "energy_meV_per_magnetic_atom": -0.1}, {"order": "spins opposed in none of the Cu–Cu pairs at 7.00 Å, all at 7.04 Å and none at 7.91 Å", "energy_meV_per_magnetic_atom": -0.1}, {"order": "parallel spins", "energy_meV_per_magnetic_atom": 0}]}, "structure": {"cell": {"a": 7, "b": 7.041, "c": 7.91, "alpha": 116.08, "beta": 106.94, "gamma": 100.02}, "sites": [["Cu", "1a", 0, 0, 0], ["C", "2i", 0.2029, 0.1663, 0.4398], ["C", "2i", 0.3127, 0.2467, 0.7906], ["C", "2i", 0.3681, 0.2437, 0.6305], ["C", "2i", 0.3851, 0.7222, 0.5163], ["C", "2i", 0.4203, 0.696, 0.3453], ["C", "2i", 0.4428, 0.1883, 0.2962], ["N", "2i", 0.2403, 0.1353, 0.2755], ["N", "2i", 0.257, 0.2334, 0.9103], ["H", "2i", 0.0382, 0.1284, 0.4185], ["H", "2i", 0.2248, 0.6732, 0.5059], ["H", "2i", 0.2894, 0.6321, 0.1977], ["H", "2i", 0.4662, 0.1589, 0.1587], ["Br", "2i", 0.1325, 0.6925, 0.8579]], "relaxed_in": "r²SCAN+rVV10", "starting_structure": "a measured one from the Crystallography Open Database"}, "ground_state": {"method": "r²SCAN+rVV10", "program": "dft", "energy_above_hull_meV_per_atom": 305}, "notes_on_the_results": {"notes": ["By their coarse meshes of k-points, the list's energies can be several meV off.", "The lowest orders that were compared lie within 1 meV per magnetic atom of each other, so in this method the crystal would order only below about 10 K, if at all, unless other pairs of spins couple more strongly.", "Its volume ends 5% smaller than in the measured structure from which it began. The calculation leaves out thermal and zero-point expansion.", "The magnetic order is undecided, since the lowest states are too close to rank with confidence. One of them has opposed spins and no net moment, and the values are for another.", "No state is clearly lower than this one, of those found from nine collinear starts. The list's distances and energies, per Cu, are from rougher runs with fewer k-points, on the structure relaxed from parallel spins. With the full k-points, and relaxed only where that promised a gain, the best other state lies 0.1 meV per Cu lower. That is so slight that parallel spins are shown by convention. The list leaves out further states, from 0.0 up."]}}